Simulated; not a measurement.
{"formula": "CsMnThS3", "space_group": "Cmcm", "property": "magnetocrystalline anisotropy and orbital moments", "method": {"name": "r²SCAN with spin–orbit coupling, in the projected form, by second variation, summed by tetrahedra", "program": "dft", "known_error": "On 20 ferromagnetic metals in our tests, given their measured structures and orders, it had the measured easy direction for 16 and the anisotropy constant within a factor of two for 10, but another order can reverse its sign. r²SCAN has no unique form for spins that can tilt. On 60 random magnets with small cells, in the DFT code but with smearing, older PAW data and coarser k-meshes, the spin–orbit part in its multicollinear form, which we trust less, differed from the projected form's by a median of 21%, and had the other sign for 6. In the projected form, second variation came within 10% of self-consistent runs for 56 of the 58 of those that had both."}, "notes": ["The anisotropy field is 2K/M, the magnetic hardness is √(K/μ₀M²), and the bound on the energy product is for a coercivity as large as that field.", "With so heavy an element, second variation can be a third off a self-consistent result.", "The anisotropy is for 0 K, and includes the dipolar energy. We haven't tested the orbital moments against measurements.", "An element's sites are numbered as they come in the structure.", "The remaining notes are on the crystal's structure and ground state.", "Without a U, r²SCAN+rVV10 can turn an insulating sulfide or selenide with moments into a metal, as r²SCAN did GaV₄S₈ in our tests, though most such metals had no gap in HSE06 either.", "r²SCAN+rVV10 can give a metal moments that are too large, or that the real one lacks, and can choose the wrong order."], "caution": "The crystal's structure or ground state is in some doubt; see the notes after the results.", "structure": {"cell": {"a": 4.144, "b": 15.117, "c": 10.743}, "sites": [["Cs", "4c", 0, 0.2636, 0.25], ["Mn", "4c", 0, 0.5353, 0.25], ["Th", "4a", 0, 0, 0], ["S", "4c", 0, 0.9504, 0.25], ["S", "8f", 0, 0.3813, 0.562]], "relaxed_in": "r²SCAN+rVV10", "starting_structure": "a calculated one from the Open Quantum Materials Database"}, "values": {"anisotropy_constant_MJ_per_m3": 0.31, "anisotropy_energy_meV_per_magnetic_atom": 0.33, "easy_axis": "b", "hard_axis": "a", "direction_is_clear_of_the_k_point_error": true, "anisotropy_field_T": 2.8, "magnetic_hardness_parameter": 2.26, "bound_on_the_energy_product_kJ_per_m3": 15, "spin_magnetisation_T": 0.28, "orbital_moments_μB": {"spins along b": {"Mn": 0.045, "Th": -0.06}, "spins along c": {"Mn": 0.012, "Th": -0.026}}}, "ground_state": {"method": "r²SCAN+rVV10", "program": "dft", "energy_above_hull_meV_per_atom": 48, "magnetic_order": "ferromagnetic", "kind_of_order_is_decided_in_this_method": false}, "notes_on_the_results": {"notes": ["Spin–orbit coupling is added to the collinear state by second variation. In r²SCAN the spin moments within atomic spheres are Mn 3.69, Th −0.07, S1 0.04 μB.", "The easiest direction is b. Spins along c cost 0.328 meV per magnetic atom more, and along a, the hardest, 0.393. The barrier between the first two is K = 0.313 MJ/m³, to within about 0.016 from the k-points and how they are summed.", "In meV per magnetic atom, the energy along c less that along b is made of +0.328 from spin–orbit coupling in second variation with smearing, +0.003 from removing the smearing and −0.003 from the dipolar fields between the atoms (without a sample's shape). Half the change in each element's spin–orbit energy is Cs +0.005, Mn +0.220, Th +0.080, S +0.018. That splits what two elements cause together equally between them, and would add up to the first part if second order were exact.", "Orbital moments are means over a site's atoms, projected on orthogonalised (Löwdin) atomic orbitals, in second variation, and positive where parallel to the atom's spin.", "The dipolar part is summed over the spin density of the run without spin–orbit coupling. It leaves out each atom's field on itself, taking an atom to be all the points that lie nearest to it. With touching spheres as the atoms, it would be +0.007 meV per magnetic atom, in place of −0.003.", "In its projected form, r²SCAN sees the spin density only along the direction that is being tested, so a tilt of the spins away from that direction has no exchange field.", "The finest k-mesh has 864 points. The directions' energies are summed on it by tetrahedra, which have no smearing but converge more slowly with the k-mesh. The density, the spin and orbital moments and the elements' shares have a Gaussian smearing of 0.1 eV. The PAW data and the cutoff, of 528 eV, are the defaults of the DFT code.", "The remaining notes are on the crystal's structure and ground state.", "The magnetic order is undecided, since the lowest states are too close to rank with confidence."]}, "run_times": {"this_property": ["r²SCAN single point (12 atoms, 108 k-points, spin-polarised): 44 s on 4 vCPUs (Intel Xeon).", "NumPy and SciPy, dipolar sum over the spin density: 14 s on 4 vCPUs (Intel Xeon).", "r²SCAN single point with force-theorem magnetic anisotropy, continued from the converged state (12 atoms, 108 k-points, 864-point k-mesh for the non-self-consistent bands, spin-polarised): 5.5 min on 4 vCPUs (Intel Xeon).", "Together these used 26 vCPU-minutes."]}}